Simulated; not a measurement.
{"formula": "MoO2", "space_group": "R3m", "property": "spin–orbit splittings at the band edges", "method": {"name": "r²SCAN with spin–orbit coupling", "program": "dft", "known_error": "In our tests on 11 semiconductors with no atom heavier than tellurium, r²SCAN's split-off energies were typically 5% under the measured ones (in Carrier and Wei, arXiv:cond-mat/0403409), while its gaps are usually too narrow, and its spin splittings have had only one test against measurement (Sakano et al., arXiv:1205.3005)."}, "notes": ["The bands, and so the gap, were made self-consistent with spin–orbit coupling, with no atom moved.", "Coordinates of k are in the reciprocal axes of the conventional cell.", "The remaining notes are on the crystal's structure and ground state.", "In our tests on oxides, the gap in r²SCAN with a U missed measured ones by 0.5 eV on average, and was about as often too wide as too narrow."], "values": {"r²SCAN_gap_without_the_coupling_eV": 0.66, "r²SCAN_gap_with_the_coupling_eV": 0.66, "valence_top_at": "zone-boundary point k = (0, 0, 1.5)", "conduction_bottom_at": "near k = (0.33, 0.33, 0.25)", "valence_spin_splitting_meV": 0, "valence_spin_splitting_coefficient_α_eV_Å": "under 0.05", "conduction_spin_splitting_meV": 5}, "structure": {"cell": {"a": 2.807, "c": 14.768}, "sites": [["Mo", "3a", 0, 0, 0], ["O", "3a", 0, 0, 0.2512], ["O", "3a", 0, 0, 0.4155]], "relaxed_in": "r²SCAN+U+rVV10 (U = 2.7 eV on Mo)", "starting_structure": "a calculated one from the Open Quantum Materials Database"}, "ground_state": {"method": "r²SCAN+U+rVV10", "program": "dft", "energy_above_hull_meV_per_atom": 299, "magnetic_order": "none"}, "notes_on_the_results": {"notes": ["Without the coupling, neither edge is a threefold level that lies clear of the other bands, so no split-off energy is given.", "Spins at the valence edge: the band's two branches lie within 1 meV of each other. Near the zone-boundary point k = (0, 0, 1.5) they have no splitting that is linear in k, or one with a coefficient under 0.05 eV Å. The fit gives about 0.005, which is too small to be resolved here.", "Spins at the conduction edge: the band's two branches lie 4.9 meV apart. The edge is a valley away from the k-points at which time reversal makes them meet, so it has no linear coefficient.", "The remaining notes are on the crystal's structure and ground state.", "The crystal lies 299 meV per atom above another structure of this formula, one from the Materials Project in space group P4_2/mnm."]}, "run_times": {"this_property": ["r²SCAN single point, 2 runs (3 atoms): 2 s (256 k-points) and 3 s (1,323 k-points) on 4 vCPUs (AMD EPYC).", "r²SCAN single point with band energies, 3 runs (3 atoms, 784 k-points): from 3 s (bands at 25 k-points) to 5 s (bands at 398 k-points) on 4 vCPUs (AMD EPYC), summing to 11 s.", "r²SCAN+SOC single point with band energies (3 atoms, 500 k-points, with a search for the band edges over many further k-points): 5 s on 4 vCPUs (AMD EPYC).", "Together these used 84 vCPU-seconds."]}}